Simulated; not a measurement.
{"formula": "Rb2SrThS4", "space_group": "P2/m", "property": "point defect", "of": {"defect": "S vacancy", "site": ["S", "2m", 0.2556, 0, 0.701]}, "method": {"name": "HSE06 supercell at one k-point, with the atoms held where r²SCAN+rVV10 left them after a search in PBEsol, and corrected for its size", "program": "VASP 6.6.1, with our DFT code for the band gap and the permittivities, and pydefect 0.10.1 for the correction", "known_error": "Seven anion vacancies' levels were 0.5 eV from measured ones on average."}, "notes": ["Charges from +2 to 0 were calculated, in a supercell of 48 atoms whose images lie 11.3 Å apart. There, at one mean-value k-point, away from Γ, VASP relaxed seven defect structures with PBEsol, and then, with r²SCAN+rVV10, the best at each charge that the defect held. A relaxation stops, often at its first step in the second functional, once it is predicted to gain under 4 meV more in the first or 8 meV in the second, and that gain is counted. One that runs out of steps may have up to 50 meV left. The size correction (after Kumagai and Oba) uses a static permittivity of 7.2 to 12.3 by axis. Of two sites it is on the one that is lowest at a charge of +2, by 0.78 eV in PBEsol. Its other charges were started only there, and on another site its levels may differ.", "VASP then ran HSE06 on three of the defect's structures and on the perfect cell, with the atoms held. Those are the states that were stable in r²SCAN or might become so, and the hybrid hasn't tested any other charge. The valence-band top is the perfect cell's highest level, moved by r²SCAN's step from its k-point to the true top, and the gap of 3.2 eV is HSE06's by our DFT code. These values leave out spin–orbit coupling, which hardly changes the ground state's gap.", "The remaining notes are on the crystal's structure and ground state.", "The gap in r²SCAN+rVV10 is typically 20 to 30% too narrow, by our tests."], "caution": "Some of these results are doubtful; see the notes after them.", "structure": {"cell": {"a": 7.405, "b": 4.277, "c": 7.987, "beta": 107.87}, "sites": [["Rb", "1a", 0, 0, 0], ["Rb", "1e", 0.5, 0.5, 0], ["Sr", "1f", 0, 0.5, 0.5], ["Th", "1g", 0.5, 0, 0.5], ["S", "2m", 0.2556, 0, 0.701], ["S", "2n", 0.2831, 0.5, 0.3007]], "relaxed_in": "r²SCAN+rVV10", "starting_structure": "a calculated one from the Alexandria database"}, "values": {"host_band_gap_eV": 3.2, "stable_charges": [2, 1, 0], "further_charges_may_be_stable": true, "transition_levels": [{"charges": "+2/+1", "above_valence_band_eV": 2.05, "below_conduction_band_eV": 1.15}, {"charges": "+1/0", "above_valence_band_eV": 3.15, "below_conduction_band_eV": 0.06}]}, "ground_state": {"method": "r²SCAN+rVV10", "program": "our DFT code", "energy_above_hull_meV_per_atom": 1, "magnetic_order": "none"}, "notes_on_the_results": {"notes": ["As the Fermi level rises through the gap, the defect's charge goes from +2 to +1, then 0. (+2/+1) lies 2.05 eV above the valence-band top and 1.15 eV below the conduction-band bottom. (+1/0) lies 3.15 eV above the valence-band top and 0.06 eV below the conduction-band bottom. No negative state was found to be stable in the gap.", "Counting from the valence-band top, the study from r²SCAN+rVV10's energies, in the same gap, has (+2/+1) at 1.85 eV; (+1/0) at 3.11 eV.", "At a charge of +2, its nearest Th (at first 2.76 Å away) moves about 0.35 Å outwards, its 2 nearest Sr (at first 2.98 Å away) move about 0.25 Å outwards, and its 2 nearest Rb (at first 3.30 Å away) move about 0.1 Å outwards. At a charge of +1, with one unpaired electron and 41% of the atoms' spin on one Th, its nearest Th (at first 2.76 Å away) moves about 0.15 Å outwards, its 2 nearest Sr (at first 2.98 Å away) move about 0.05 Å outwards, and its 2 nearest Rb (at first 3.30 Å away) move by under 0.05 Å on average. At a charge of 0, its nearest Th (at first 2.76 Å away) moves about 0.05 Å outwards, its 2 nearest Sr (at first 2.98 Å away) move about 0.05 Å inwards, and its 2 nearest Rb (at first 3.30 Å away) move about 0.05 Å inwards.", "Much of the conduction-band bottom lies on Th, whose 5f levels r²SCAN+rVV10 misplaces, so the defect's levels are less sure than usual. No run was made at a negative charge, since the search stops where PBEsol shows no level of the defect's own for more electrons, so such a state isn't ruled out.", "HSE06 often makes so wide a gap too narrow, by a few tenths of an eV or, in the widest, by over 2 eV, so levels may lie further from one edge or both than is given, and one just inside the true gap may be missed."]}, "run_times": {"this_property": ["Our DFT code, r²SCAN single point, 2 runs (8 atoms): 8 s (36 k-points) and 12 s (168 k-points) on 4 vCPUs.", "Our DFT code, r²SCAN single point with band energies, 3 runs (8 atoms): from 12 s (36 k-points, bands at 30 k-points) to 15 s (36 k-points, bands at 108 k-points) on 4 vCPUs, summing to 40 s.", "Our DFT code, HSE06 single point with band energies (8 atoms, 48 k-points, bands at 4 k-points): 67 s on 16 vCPUs (Intel Xeon).", "Our DFT code, r²SCAN DFPT Γ-point phonons, permittivity and Born charges with their ground state (8 atoms, 60 k-points, further k-points of its own for the field's response): 36 s on 16 vCPUs (Intel Xeon).", "pydefect, finite-size charge corrections, 9 runs: 2 to 3 s each on 4 vCPUs, summing to 21 s.", "Its runs, timed or not, include those on the perfect crystal, and the semilocal search for the defect's structures."]}}